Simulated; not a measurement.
{"material": "amorphous Si₈₆Al₉P₅ oxide", "family": "silicate glasses and oxynitrides", "design": {"base": "Si", "second": "Al", "second_percent": 9, "third": "P", "third_percent": 5, "fourth": null, "fourth_percent": 0, "nitrogen": 0}, "nominal_atomic_percent": {"Al": 3.02, "O": 66.44, "P": 1.68, "Si": 28.86}, "method": "One cell of this glass, which learned potentials quenched from the melt and DFT then relaxed. One cell's values scatter about the glass's. Springs kept the hot anions from pairing. So fast a quench leaves more disorder than a real glass has, and the composition may really crystallise or unmix. VASP then calculated the cells in r²SCAN+rVV10 at one k-point, without spin. A cell counts as relaxed if no force is over 0.15 eV/Å. A learned potential proposes how the ions follow a strain or a field, and directions in which it slides are pinned. That can leave one cell's modulus a fifth too high. The moduli are Voigt's averages, an upper bound. Neighbours are counted within 1.32 times the cation's usual distance to its three nearest anions, and their means are over the cations. The mean bond length averages each kind of bond's median. The formation energy is from the elements' crystals and molecules, whose runs had their own cutoff and k-meshes, with no correction. The electrons' responses are plain r²SCAN's. The spectrum is of independent electrons on a finer mesh, with the empty bands raised by HSE06's shift. Tauc's line is fitted where α is 30,000 to 200,000 per cm, and no gap is given where it ends well below the cells' lowest transitions. The index is at 633 nm, from ε∞ in a finite field, with that spectrum's dispersion.", "check_against_measurements": {"summary": "Against measurements on dense films and bulk glasses of oxides and oxynitrides, this method's mean error, and its root-mean-square error in a change, were: density 1% low and 5% (45 cases); Young's modulus 18% low and 21% (29 cases); index 1% high and 3% (34 cases); dielectric constant κ 3% low and 37% (76 cases); Tauc gap 13% low and 23% (31 cases, and 1 with no value). Over amorphous materials of all sorts, they were 1% high and 2% for 50 bond lengths, and 1% high and 13% for 53 coordination numbers. No formation energy or thermal conductivity was compared.", "properties": {"density": {"bar": "met", "least_change_taken_as_resolved": "12%"}, "Young's modulus": {"bar": "missed, with an error in a change of 21% (23% among films), against a bar of 11% and 64% for predicting no change", "least_change_taken_as_resolved": "26%"}, "refractive index": {"bar": "missed, with an error in a change of 4.1% among films, against a bar of 3.5% and 19% for predicting no change", "least_change_taken_as_resolved": "7%"}, "dielectric constant κ": {"bar": "missed, with an error in a change of 37% (45% among films), against a bar of 15% and 90% for predicting no change", "least_change_taken_as_resolved": "57%"}, "Tauc gap": {"bar": "missed, with an error in a change of 23%, against a bar of 9% and 39% for predicting no change", "least_change_taken_as_resolved": "26%"}, "mean bond length": {"bar": "missed, with an error in a change of 2.7% among films, against a bar of 2% and 22% for predicting no change", "least_change_taken_as_resolved": "4%"}, "mean coordination number": {"bar": "missed, with an error in a change of 13% (15% among films), against a bar of 10% and 69% for predicting no change", "least_change_taken_as_resolved": "17%"}}}, "atoms_in_the_cell": {"Al": 2, "O": 66, "P": 2, "Si": 29}, "density_g_per_cm3": 2.252, "youngs_modulus_gpa": 57.784, "mean_coordination": 3.97, "mean_bond_length_angstrom": 1.62, "formation_energy_ev_per_atom": -2.928, "static_dielectric_constant": 3.913, "refractive_index": 1.472, "tauc_gap_ev": 7.443, "bulk_modulus_gpa": 35.694, "shear_modulus_gpa": 23.486, "electronic_dielectric_constant": 2.144, "hse06_gap_between_levels_at_gamma_ev": 6.444, "failures": [], "structure_from_the_learned_potential": {"cubic_cell_side_angstrom": 11.373, "positions_angstrom": {"Al": [[0.191, 7.951, 7.605], [1.868, 0.001, 5.734]], "O": [[0.363, 0.484, 5.123], [1.424, 1.118, 0.955], [9.991, 6.354, 3.637], [7.385, 9.347, 5.965], [7.341, 10.832, 3.672], [7.695, 5.104, 3.949], [8.766, 6.778, 10.477], [5.52, 9.54, 1.406], [3.975, 7.523, 1.396], [0.549, 3.521, 1.127], [6.33, 10.754, 7.928], [0.073, 6.032, 1.287], [3.153, 1.082, 5.412], [8.374, 0.673, 7.722], [3.543, 7.892, 4.072], [2.599, 3.063, 10.882], [9.589, 10.415, 4.955], [5.574, 6.508, 3.334], [8.055, 3.279, 7.51], [1.411, 0.408, 7.575], [3.743, 5.813, 6.768], [3.773, 10.331, 3.32], [8.442, 8.439, 3.704], [8.32, 6.823, 1.663], [0.883, 4.971, 10.505], [3.173, 5.536, 2.818], [0.597, 9.42, 8.353], [9.959, 1.12, 3.293], [2.852, 3.606, 4.48], [3.057, 2.964, 2.017], [8.044, 9.038, 0.214], [8.078, 10.899, 9.852], [10.48, 2.016, 7.319], [3.49, 10.993, 0.769], [6.521, 1.478, 9.337], [7.803, 5.891, 7.585], [11.341, 10.449, 2.922], [6.259, 7.231, 0.119], [10.043, 5.337, 8.661], [8.637, 1.929, 5.412], [5.799, 4.957, 5.571], [3.207, 9.86, 8.38], [1.296, 6.686, 7.412], [5.69, 4.514, 8.153], [7.742, 0.181, 1.086], [9.655, 5.166, 5.915], [4.9, 9.741, 5.644], [1.109, 9.798, 0.77], [4.152, 3.151, 6.666], [1.512, 2.794, 6.517], [5.398, 8.463, 7.846], [9.987, 4.483, 11.236], [2.298, 9.735, 5.476], [5.47, 0.643, 2.259], [10.055, 10.609, 0.434], [9.986, 7.505, 7.173], [5.23, 3.947, 3.249], [1.759, 11.205, 10.085], [2.606, 4.695, 8.701], [4.558, 8.884, 10.432], [7.798, 4.455, 9.804], [10.379, 8.382, 1.851], [3.316, 7.245, 8.938], [7.598, 2.034, 3.004], [0.889, 2.661, 9.045], [9.729, 3.661, 3.745]], "P": [[7.247, 0.35, 8.771], [0.036, 4.846, 0.456]], "Si": [[3.642, 9.406, 4.65], [0.674, 1.984, 7.606], [1.742, 10.498, 8.654], [6.098, 5.122, 4.0], [9.171, 5.27, 10.053], [9.336, 7.507, 2.717], [5.073, 8.281, 0.472], [11.027, 9.802, 1.483], [4.047, 6.896, 2.897], [9.269, 5.097, 4.335], [9.395, 6.013, 7.28], [8.899, 2.027, 6.987], [1.933, 2.642, 0.93], [8.157, 9.756, 4.583], [3.6, 4.002, 3.12], [2.694, 6.134, 7.947], [8.47, 10.568, 0.053], [7.853, 7.45, 0.259], [4.544, 10.727, 1.965], [1.77, 3.83, 9.734], [10.668, 11.295, 4.106], [2.945, 2.624, 5.742], [4.824, 4.607, 6.788], [7.066, 0.577, 2.507], [1.957, 11.098, 0.315], [6.012, 9.57, 6.806], [4.155, 8.618, 8.893], [7.282, 4.484, 8.265], [8.967, 2.243, 3.857]]}}, "structure_relaxed_by_dft": {"cubic_cell_side_angstrom": 11.357, "positions_angstrom": {"Al": [[0.181, 7.945, 7.59], [1.865, 0.0, 5.729]], "O": [[0.366, 0.489, 5.113], [1.406, 1.104, 0.963], [9.974, 6.368, 3.652], [7.364, 9.329, 5.94], [7.319, 10.838, 3.667], [7.695, 5.095, 3.96], [8.76, 6.765, 10.456], [5.521, 9.529, 1.403], [3.969, 7.516, 1.39], [0.553, 3.517, 1.137], [6.323, 10.714, 7.928], [0.079, 6.019, 1.311], [3.153, 1.078, 5.41], [8.336, 0.67, 7.694], [3.547, 7.874, 4.065], [2.599, 3.053, 10.881], [9.573, 10.406, 4.94], [5.575, 6.493, 3.323], [8.02, 3.273, 7.491], [1.407, 0.409, 7.563], [3.722, 5.805, 6.749], [3.767, 10.317, 3.31], [8.415, 8.445, 3.669], [8.307, 6.806, 1.656], [0.885, 4.964, 10.509], [3.182, 5.515, 2.798], [0.599, 9.406, 8.343], [9.95, 1.121, 3.274], [2.863, 3.611, 4.49], [3.049, 2.929, 2.039], [8.038, 9.029, 0.206], [8.065, 10.904, 9.836], [10.453, 2.013, 7.321], [3.492, 10.985, 0.761], [6.484, 1.471, 9.303], [7.794, 5.884, 7.586], [11.333, 10.43, 2.912], [6.25, 7.221, 0.102], [10.039, 5.317, 8.654], [8.635, 1.938, 5.391], [5.791, 4.949, 5.57], [3.209, 9.845, 8.352], [1.273, 6.672, 7.399], [5.67, 4.531, 8.16], [7.738, 0.183, 1.086], [9.651, 5.147, 5.919], [4.877, 9.732, 5.644], [1.121, 9.766, 0.763], [4.15, 3.143, 6.678], [1.509, 2.793, 6.513], [5.391, 8.426, 7.827], [9.979, 4.479, 11.24], [2.279, 9.716, 5.46], [5.458, 0.659, 2.248], [10.054, 10.601, 0.422], [9.957, 7.502, 7.168], [5.234, 3.931, 3.25], [1.763, 11.193, 10.069], [2.598, 4.686, 8.692], [4.546, 8.874, 10.412], [7.795, 4.431, 9.798], [10.362, 8.368, 1.834], [3.3, 7.23, 8.926], [7.594, 2.053, 2.988], [0.88, 2.659, 9.043], [9.738, 3.668, 3.726]], "P": [[7.225, 0.347, 8.752], [0.041, 4.841, 0.473]], "Si": [[3.63, 9.389, 4.639], [0.664, 1.986, 7.6], [1.747, 10.488, 8.64], [6.099, 5.11, 3.999], [9.165, 5.252, 10.047], [9.32, 7.5, 2.706], [5.067, 8.272, 0.465], [11.02, 9.782, 1.472], [4.045, 6.882, 2.888], [9.271, 5.094, 4.337], [9.386, 6.0, 7.28], [8.875, 2.027, 6.97], [1.93, 2.625, 0.942], [8.138, 9.752, 4.564], [3.605, 3.984, 3.12], [2.675, 6.121, 7.932], [8.465, 10.56, 0.046], [7.845, 7.44, 0.251], [4.543, 10.718, 1.957], [1.77, 3.822, 9.733], [10.658, 11.281, 4.091], [2.947, 2.62, 5.745], [4.813, 4.606, 6.788], [7.054, 0.596, 2.498], [1.956, 11.078, 0.315], [6.0, 9.545, 6.795], [4.148, 8.597, 8.873], [7.262, 4.477, 8.264], [8.967, 2.253, 3.836]]}}, "run_times": ["melt and quench on the learned potential PET-MAD-S 1.6 (with VASP's single points, to correct its pressure), 6 runs (98 to 101 atoms): 2,520 to 8,027 s each on 4 vCPUs (AMD EPYC, Intel Xeon).", "r²SCAN+rVV10 relaxation in VASP, 6 runs (98 to 101 atoms): 279 to 580 s each on 16 vCPUs (AMD EPYC, Intel Xeon).", "r²SCAN response to a field in VASP, 4 runs (98 to 101 atoms): 1,241 to 2,748 s each on 16 vCPUs (AMD EPYC).", "r²SCAN response to a field in VASP (again, by damped steps, as the Born charges had missed their sum rule), 3 runs (98 to 101 atoms): 1,092 to 2,382 s each on 16 vCPUs (AMD EPYC, Intel Xeon).", "r²SCAN+rVV10 force constants in VASP, 4 runs (98 to 101 atoms): 527 to 631 s each on 16 vCPUs (AMD EPYC, Intel Xeon).", "r²SCAN+rVV10 elastic constants in VASP, 6 runs (98 to 101 atoms): 435 to 1,315 s each on 16 vCPUs (AMD EPYC, Intel Xeon).", "HSE06 levels in VASP, 4 runs (98 to 101 atoms): 152 to 173 s each on 16 vCPUs (AMD EPYC, Intel Xeon).", "r²SCAN optical spectrum in VASP, 4 runs (98 to 101 atoms): 356 to 642 s each on 16 vCPUs (AMD EPYC)."]}